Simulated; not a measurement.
{"formula": "Ta5Cr4Mn", "space_group": "P4/mmm", "property": "orbital make-up of the electronic states", "method": {"name": "r²SCAN, with Löwdin's projections of the states", "program": "our DFT code", "known_error": "In our tests on 61 crystals, our DFT code and VASP agreed within 0.05 eV on a centre and 1 point on a share nine times in ten, but another choice of orbitals often changes a share by 10 to 60% of itself, and typically moves a centre by 0.1 eV, or by 0.3 for an early metal's d and 0.7 for a metal's p."}, "notes": ["Our DFT code projects the states on free atoms' orbitals, made orthogonal by Löwdin's method, and our own script averages over energy, so counts and shares are approximate.", "A shell's centre is the mean energy of the middle 80% of its filled states, over all its element's atoms, and its marks are the means around their 10% and 90% points. Its count includes its share of the bonds, so a formally empty shell has one too.", "Energies are from the Fermi level, and states are counted down to −12 eV, or −17 for Ta 5d and Cr 3d. A shell may have gaps between its marks, so its centre is a mean and needn't be a level. Weight in a distant band can pull a mark far out, and the centre too.", "Densities of states are of both spins, and are converged to about 5%, except beside narrow peaks and in dips. Those at the Fermi level are averaged over about 0.1 eV, so beside a steep edge they take in its tail.", "The rest of the states lies in shells that aren't named, such as most elements' outer s, or in no orbital, as between the atoms. Most metals' empty p shells aren't projected on, so their neighbours' counts and shares take in part of that weight.", "These states are calculated without spin–orbit coupling, which would split Ta 5d.", "The remaining notes are on the crystal's structure and ground state.", "r²SCAN puts the magnetic metals Cr, Fe and Co too low in energy beside many of their compounds, so one that has been made can seem unstable, most of all where that element is among its competing phases.", "r²SCAN can give a metal moments that are too large, or that the real one lacks, and can choose the wrong order."], "values": {"filled_shells": {"Ta 5d": {"electrons_per_atom": 4.0, "centre_eV": -2.28, "lower_mark_eV": -4.1, "upper_mark_eV": -0.7}, "Cr 3d": {"electrons_per_atom": 5.2, "centre_eV": -1.57, "lower_mark_eV": -3.5, "upper_mark_eV": -0.4}, "Mn 3d": {"electrons_per_atom": 6.0, "centre_eV": -1.7, "lower_mark_eV": -3.5, "upper_mark_eV": -0.6}}, "states_at_the_fermi_level_per_eV_per_atom": 0.64, "mean_states_per_eV_per_atom_in_ranges_from_the_fermi_level": {"−1.5 to 0 eV": 1.44, "−0.3 to 0 eV": 0.83, "0 to 0.3 eV": 0.55, "0 to 1.5 eV": 0.52}, "shares_at_the_fermi_level_percent": {"Cr 3d": 51, "Ta 5d": 26, "Mn 3d": 6, "the rest": 17}, "states_at_the_fermi_level_per_eV_per_atom_of_its_element": {"Ta 5d": 0.34, "Cr 3d": 0.81, "Mn 3d": 0.39}}, "structure": {"cell": {"a": 3.079, "c": 15.494}, "sites": [["Ta", "1a", 0, 0, 0], ["Ta", "2g", 0, 0, 0.2013], ["Ta", "2g", 0, 0, 0.4024], ["Cr", "2h", 0.5, 0.5, 0.1012], ["Cr", "2h", 0.5, 0.5, 0.3012], ["Mn", "1d", 0.5, 0.5, 0.5]], "relaxed_in": "r²SCAN", "starting_structure": "a calculated one from the Alexandria database"}, "ground_state": {"method": "r²SCAN", "program": "our DFT code", "energy_above_hull_meV_per_atom": 68, "magnetic_order": "antiferromagnetic"}, "notes_on_the_results": {"notes": ["Within 1.5 eV of the Fermi level the density of states, per eV and atom and averaged over about 0.1 eV, is highest (1.93) at −0.95 eV. It stays above half of that from −2.38 to −0.23 eV, which reaches beyond those 1.5 eV. Within 1.5 eV of the Fermi level it is lowest (0.32) at +1.10 eV."]}, "run_times": {"this_property": ["Our DFT code, r²SCAN single point with density of states (10 atoms, 432 k-points, 2,205-point k-mesh for the density of states, spin-polarised): 1.7 min on 16 vCPUs (Intel Xeon)."]}}